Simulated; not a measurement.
{"step": "OH* → H* + O*", "covered_by": "O*, 10 in the cell, or 10.3 a nm²", "face": "CsCl-type RuSi(110)", "about": "Part of a network of reactions for the thermal atomic layer deposition of RuSi on itself. The slab was cut from the crystal at rev-vdW-DF2's lattice (a = 2.931 Å), and is 6.3 Å thick, with its lowest 50% of atoms held and Ru and Si outermost. In rev-vdW-DF2 it had the lowest surface energy of 8 endings of 5 low-index faces that aren't polar, each in its smallest cell, at chemical potentials midway between those of the film's equilibria with its two neighbouring solids. In rev-vdW-DF2's tests of this slab with Cl, CO and an adatom, a finer k-mesh than the energies' moved an energy of adsorption by up to 0.03 eV (1.5%), a wider cell (where the site was the same) by 0.02 eV (1.1%), and more held layers by 0.04 eV (2.2%), where the percentages are of those energies' mean size. The film is taken to be this form of the crystal, though it may grow in another, or be amorphous.", "method": "Plane-wave PAW DFT in our DFT code. rev-vdW-DF2 made the structures and vibrations, from starts that learned potentials proposed, and r²SCAN+rVV10, optB88-vdW and RPBE are single points on those structures. optB88-vdW is close kin to rev-vdW-DF2, so their agreement shows little. RPBE has no dispersion, so it binds large fragments too weakly, to the slab and to each other. A star marks what is adsorbed. Energies are electronic, with no zero-point energy unless they say so. PET-MAD ran with D3 dispersion. The slab is Ru32Si32, with its lowest 32 atoms held, in a cell of 0.97 nm² by 22.5 Å, with a dipole correction. Its k-mesh is 2×2 shifted for structures and 3×3 for energies, which are extrapolated from a Gaussian smearing of 0.2 eV. Each energy had a search for lower electronic states. rev-vdW-DF2's also tested for a magnet, and the other methods have spin only where it found one. In a bond or a structure the slab's atoms are marked (s) and the layer's (l), and z is from the slab's highest atom under the layer alone. Atoms count as bonded within 1.22 times the sum of their covalent radii plus 0.1 Å, and hollows of different stacking aren't told apart. Wavenumbers are with the slab held still, so by the reduced mass the stretch of a bond to one of its atoms is too low, by up to about half where that atom is much the lighter. The layer is held still too, so the stretch of a heavy atom's bond to one of its light atoms can be several times too low. The layer's copies are spectators, and whatever the equation names is added to them. Every structure has that same count, which stay whole on the slab but are arranged anew, and its energy is taken against the layer alone, as its own search arranged it, which needn't be the lowest way. What is added can squeeze the spectators into the rest of a small cell, which can cost more than on a wide face at this coverage. Only a metal atom that is added, bare or in a complex, may bond to spectators, and not if one of its ligands is their like. Any other bond to one counts as another species, and so as another step. Whether such a layer would form, or last at a process's temperature, isn't tested here. Each reactant and product is at its lowest found, in a cell of its own with the whole layer.", "the_layer_alone_in_rev-vdW-DF2": {"copies_by_their_bonds": {"O to 2 Ru and 1 Si": 4, "O to 1 Ru and 2 Si": 3, "O to 2 Si": 3}, "it_rebuilds_the_face": "It moves atoms of the slab by up to about 1.4 Å."}, "search": "The learned potential PET-MAD began 18 scans and 40 guesses with the bonds half made, tried tops in 80 further arrangements of the spectators, and refined the lowest. DFT tried 3 of its lowest paths, and a lower one may exist. Moves between sites, of the spectators too, are taken to be faster than the step.", "known_errors": ["Against 15 barriers of small molecules on Ru, Rh, Ir and NiAl, derived from measurements (three are those of functionals that match molecular beams, one of them RPBE), the mean absolute error was 0.41 eV (46% of the mean size) in rev-vdW-DF2, 0.50 (55%) in r²SCAN+rVV10, 0.35 (39%) in optB88-vdW and 0.16 (18%) in RPBE. On average rev-vdW-DF2 put the 7 from the gas 0.56 eV (77%) too low, the 5 splittings on the surface 0.29 eV (31%) too low and the 3 recombinations 0.28 eV (22%) too high. In rev-vdW-DF2, 29 differences between them of over 0.2 eV (0.87 on average) were 58% off, and 86% had the right sign. So rev-vdW-DF2 missed our pass mark (0.2 eV and 25%, with differences under 50% off and 85% right in sign). RPBE met it. Trends between faces are barely tested. No measured case had a halogen, a precursor or a large ligand, or was on Mo or a silicide.", "That check is of clean faces. Among spectators only two values were checked, water's binding among O on Ru and CO's barrier to burning among O on Rh (with 0.44 of a layer, against the measured 0.5), and the mean absolute error was 0.18 eV (20% of the mean size) in rev-vdW-DF2, 0.33 (37%) in r²SCAN+rVV10, 0.18 (21%) in optB88-vdW and 0.27 (30%) in RPBE. These are too few for a pass.", "A lower arrangement may exist. A fragment that is no step's reactant has seldom had such a start.", "Of 161 random states and tops on covered faces, a search twice as long from another seed found one lower by over 0.1 eV for 29 (18%), by 1.12 eV at most, and only a higher one for 25. It found one for 1 of the 2 that had none.", "In 14 random cases with no spin in the narrower cells, VASP's r²SCAN+rVV10 gave the saddles' heights over their two ends within 0.008 eV of this program's on average (1.0% of their mean size), and 0.04 eV at worst."], "outcome": "The top is a saddle that was converged on DFT's forces, with a negative curvature along its mode. DFT relaxations from its two sides gave the structures before and after it. Those could stop at 0.05 eV/Å, so either may be a shelf and no true minimum.", "top_above_the_reactants_eV": {"covered": {"rev-vdW-DF2": 1.19, "r²SCAN+rVV10": 1.06, "optB88-vdW": 1.17, "RPBE": 1.41, "range": "0.35 eV, 29% of their mean size (0.13 eV without RPBE)"}, "clean": {"rev-vdW-DF2": 1.17, "r²SCAN+rVV10": 1.14, "optB88-vdW": 1.34, "RPBE": 1.52}}, "top_above_the_products_eV": {"covered": {"rev-vdW-DF2": 1.05, "r²SCAN+rVV10": 0.99, "optB88-vdW": 0.98, "RPBE": 1.13, "range": "0.15 eV, 14% of their mean size (0.07 eV without RPBE)"}, "clean": {"rev-vdW-DF2": 1.22, "r²SCAN+rVV10": 1.32, "optB88-vdW": 1.26, "RPBE": 1.21}}, "reaction_energy_eV": {"covered": {"rev-vdW-DF2": 0.14, "r²SCAN+rVV10": 0.07, "optB88-vdW": 0.19, "RPBE": 0.28, "range": "0.21 eV, 124% of their mean size (0.12 eV without RPBE)", "signs": "agree"}, "clean": {"rev-vdW-DF2": -0.05, "r²SCAN+rVV10": -0.17, "optB88-vdW": 0.07, "RPBE": 0.31}}, "rise_of_the_top_from_the_clean_face_eV": {"rev-vdW-DF2": -0.42, "r²SCAN+rVV10": -0.68, "optB88-vdW": -0.58, "RPBE": -0.4, "range": "0.28 eV, 54% of their mean size (0.26 eV without RPBE)", "signs": "agree"}, "rates": {"about": "By transition-state theory, at kT/h over the highest in free energy of the top and the two sides, with no tunnelling, diffusion or count of equivalent paths. Where two fragments meet, a constant is per site, and is to be multiplied by both coverages. The adsorbate's atoms vibrate harmonically on a rigid slab, with imaginary modes and those under 50 cm⁻¹ raised to that, which understates the entropy of what is loosely bound. They leave out the layer's own vibrations and the entropy of its arrangements.", "°C": [200, 300, 400], "forward": {"rev-vdW-DF2_zero_point_change_to_the_top_eV": -0.16, "rev-vdW-DF2_prefactor_over_the_top_at_300_°C_per_s": "2.5e+12", "log10_rate_constant_per_s": {"rev-vdW-DF2": [1.4, 3.3, 4.7], "r²SCAN+rVV10": [2.8, 4.5, 5.7], "optB88-vdW": [1.6, 3.5, 4.9], "RPBE": [-1.0, 1.4, 3.1], "range": [3.8, 3.1, 2.6], "range_without_RPBE": [1.4, 1.2, 1.0]}}, "backward": {"rev-vdW-DF2_zero_point_change_to_the_top_eV": -0.04, "rev-vdW-DF2_prefactor_over_the_top_at_300_°C_per_s": "4.5e+12", "log10_rate_constant_per_s": {"rev-vdW-DF2": [1.9, 3.8, 5.1], "r²SCAN+rVV10": [2.5, 4.3, 5.6], "optB88-vdW": [2.6, 4.4, 5.6], "RPBE": [1.0, 3.0, 4.5], "range": [1.6, 1.4, 1.1], "range_without_RPBE": [0.7, 0.6, 0.5]}}}, "in_rev-vdW-DF2": {"apart": {"OH*": "O to 1 Si", "H*": "H to 1 Ru", "O*": "O to 2 Si"}, "along_the_path": {"before": {"eV_against_the_top_on_the_structures_mesh": -1.2, "parting_O1–H2_Å": 0.98, "bonded": "O to 1 Si"}, "top": {"eV_against_the_top_on_the_structures_mesh": 0.0, "parting_O1–H2_Å": 1.59, "bonded": "O to 1 Ru and 1 Si; H to 1 Ru"}, "after": {"eV_against_the_top_on_the_structures_mesh": -0.05, "parting_O1–H2_Å": 2.03, "bonded": "O to 1 Ru and 1 Si; H to 1 Ru and 1 Si"}}, "at_the_top": {"bonds_to_the_slab_Å": {"O1–Si(s)": [1.64], "O1–Ru(s)": [2.2], "H2–Ru(s)": [1.71]}, "bader_charge_e": -1.24, "bader_charges_e": {"O1": -1.28, "H2": 0.04}, "work_function_eV": {"the_layer_alone": 5.54, "with_it": 5.61}, "wavenumbers_cm-1": "534i 300 372 617 681 1272", "to_the_nearest_spectators_Å": ["H2–O(l) 2.61", "H2–O(l) 2.71", "O1–O(l) 2.74"], "structure_Å": "O1 0.00 0.00 0.08; H2 0.50 -1.49 -0.16; Si(s) 1.07 0.94 -0.72; Ru(s) -1.67 0.17 -1.35; Ru(s) 1.47 -2.19 -1.38; O(l) 1.44 -3.93 -0.31; O(l) 3.20 -1.54 -0.42; O(l) 2.00 1.82 0.46"}}, "doubts": ["Some of these results are doubtful; see the notes after them."], "notes_on_the_results": {"doubts": ["OH*, with the layer, moves an atom of the slab by about 1.53 Å, so it doesn't simply lie on the face as that was cut.", "H*, with the layer, moves an atom of the slab by about 1.46 Å, so it doesn't simply lie on the face as that was cut.", "O*, with the layer, moves an atom of the slab by about 1.48 Å, so it doesn't simply lie on the face as that was cut.", "The top, with the layer, moves an atom of the slab by about 1.58 Å, so it doesn't simply lie on the face as that was cut.", "The top is taken against the reactant's rearranged layer too.", "In rev-vdW-DF2 the minimum just after the top is shallow, and lies about 1.00 eV above the products' own states. The way on from there wasn't followed, so the barrier may be too low."]}, "run_times": ["a search for a fragment's layers with the learned potential PET-MAD (84 atoms): 2,364 s on 16 vCPUs (AMD EPYC).", "anneals by molecular dynamics, and relaxations with a learned potential, and not DFT (74 atoms): 101 s on one shared H100.", "relaxations with a learned potential, and not DFT (74 atoms): 3 s on one shared H100.", "rev-vdW-DF2 relaxation of a slab in our DFT code, 5 runs (74 atoms): 49 to 128 s each on 16 vCPUs (AMD EPYC).", "rev-vdW-DF2 single point on a slab in our DFT code, with a search for lower electronic states, 5 runs (74 to 76 atoms): 20 to 337 s each on 16 vCPUs (AMD EPYC, Intel Xeon).", "a search for a fragment's poses with the learned potential PET-MAD (66 atoms): 79 s on 16 vCPUs (AMD EPYC).", "a search for a step's saddles with the learned potential PET-MAD, 2 runs (66 to 76 atoms): 695 to 1,248 s each on 16 vCPUs (AMD EPYC).", "a search for a fragment's poses among spectators with the learned potential PET-MAD (76 atoms): 686 s on 16 vCPUs (Intel Xeon).", "rev-vdW-DF2 search for a saddle and its ends in our DFT code, with the learned potential PET-MAD choosing the steps (76 atoms): 809 s on 16 vCPUs (Intel Xeon).", "r²SCAN+rVV10 single point on a slab in our DFT code, with a search for lower electronic states, 3 runs (74 to 76 atoms): 113 to 157 s each on 16 vCPUs (AMD EPYC, Intel Xeon).", "optB88-vdW single point on a slab in our DFT code, with a search for lower electronic states, 3 runs (74 to 76 atoms): 29 to 57 s each on 16 vCPUs (AMD EPYC).", "RPBE single point on a slab in our DFT code, with a search for lower electronic states, 3 runs (74 to 76 atoms): 24 to 42 s each on 16 vCPUs (AMD EPYC, Intel Xeon).", "rev-vdW-DF2 force constants of an adsorbate by finite differences in our DFT code (76 atoms): 119 s on 16 vCPUs (AMD EPYC)."]}